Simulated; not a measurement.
{"formula": "LaPd2SnAs", "space_group": "P4/nmm", "property": "orbital make-up of the electronic states", "method": {"name": "r²SCAN, with Löwdin's projections of the states", "program": "our DFT code", "known_error": "In our tests on 61 crystals, our DFT code and VASP agreed within 0.05 eV on a centre and 1 point on a share nine times in ten, but another choice of orbitals often changes a share by 10 to 60% of itself, and typically moves a centre by 0.1 eV, or by 0.3 for an early metal's d and 0.7 for a metal's p."}, "notes": ["Our DFT code projects the states on free atoms' orbitals, made orthogonal by Löwdin's method, and our own script averages over energy, so counts and shares are approximate.", "A shell's centre is the mean energy of the middle 80% of its filled states, over all its element's atoms, and its marks are the means around their 10% and 90% points. Its count includes its share of the bonds, so a formally empty shell has one too.", "Energies are from the Fermi level, and states are counted down to −12 eV, or −17 for La 5d, Sn 5s, Sn 5p, As 4s and As 4p. A shell may have gaps between its marks, so its centre is a mean and needn't be a level. Weight in a distant band can pull a mark far out, and the centre too.", "Densities of states are of both spins, and are converged to about 5%, except beside narrow peaks and in dips. Those at the Fermi level are averaged over about 0.1 eV, so beside a steep edge they take in its tail.", "The rest of the states lies in shells that aren't named, such as most elements' outer s, or in no orbital, as between the atoms. Most metals' empty p shells aren't projected on, so their neighbours' counts and shares take in part of that weight.", "The d shell of La is wide enough to take in part of the neighbours' states, so its weight in the filled states and at the Fermi level can be too high.", "The f shell of La is empty in the free atom, so its count is mixed in from other states, and its weight in the filled states and at the Fermi level depends much on the projection.", "These states are calculated without spin–orbit coupling, which would split Sn 5p."], "structure": {"origin_choice": 2, "cell": {"a": 4.62, "c": 10.05}, "sites": [["La", "2c", 0.25, 0.25, 0.2682], ["Pd", "2a", 0.75, 0.25, 0], ["Pd", "2c", 0.25, 0.25, 0.6037], ["Sn", "2c", 0.25, 0.25, 0.8675], ["As", "2b", 0.75, 0.25, 0.5]], "relaxed_in": "r²SCAN", "starting_structure": "a calculated one from the Open Quantum Materials Database"}, "values": {"filled_shells": {"La 5d": {"electrons_per_atom": 2.0, "centre_eV": -2.46, "lower_mark_eV": null, "upper_mark_eV": -0.3}, "La 4f": {"electrons_per_atom": 0.2, "centre_eV": -1.82, "lower_mark_eV": -5.1, "upper_mark_eV": -0.2}, "Pd 4d": {"electrons_per_atom": 9.3, "centre_eV": -3.38, "lower_mark_eV": -5.0, "upper_mark_eV": -1.8}, "Sn 5s": {"electrons_per_atom": 1.4, "centre_eV": -7.68, "lower_mark_eV": -8.6, "upper_mark_eV": -2.9}, "Sn 5p": {"electrons_per_atom": 2.8, "centre_eV": -2.67, "lower_mark_eV": -4.6, "upper_mark_eV": -0.4}, "As 4s": {"electrons_per_atom": 1.6, "centre_eV": -11.21, "lower_mark_eV": -12.5, "upper_mark_eV": -4.5}, "As 4p": {"electrons_per_atom": 3.5, "centre_eV": -3.64, "lower_mark_eV": -6.0, "upper_mark_eV": -0.8}}, "states_at_the_fermi_level_per_eV_per_atom": 0.57, "mean_states_per_eV_per_atom_in_ranges_from_the_fermi_level": {"−1.5 to 0 eV": 0.57, "−0.3 to 0 eV": 0.67, "0 to 0.3 eV": 0.4, "0 to 1.5 eV": 0.43}, "shares_at_the_fermi_level_percent": {"La 5d": 25, "Pd 4d": 24, "Sn 5p": 22, "As 4p": 16, "La 4f": 3, "As 4s": 3, "Sn 5s": 1, "the rest": 6}, "states_at_the_fermi_level_per_eV_per_atom_of_its_element": {"La 5d": 0.73, "La 4f": 0.091, "Pd 4d": 0.34, "Sn 5s": 0.043, "Sn 5p": 0.62, "As 4s": 0.072, "As 4p": 0.45}}, "ground_state": {"method": "r²SCAN", "program": "our DFT code", "energy_above_hull_meV_per_atom": 124, "magnetic_order": "none"}, "notes_on_the_results": {"notes": ["Part of La 5d lies far down, among the s bands, which pull its lower mark down to −7.6 eV, so that isn't given as a value.", "Within 1.5 eV of the Fermi level the density of states, per eV and atom and averaged over about 0.1 eV, is highest (0.79) at the lower end of that range. Within 1.5 eV of the Fermi level it is lowest (0.33) at +0.40 eV."]}, "run_times": {"this_property": ["Our DFT code, r²SCAN single point with density of states (10 atoms, 256 k-points, 1,372-point k-mesh for the density of states): 30 s on 16 vCPUs (Intel Xeon)."]}}